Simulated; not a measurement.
{"formula": "Cs2NiMnBr6", "space_group": "R-3m", "property": "magnetic ordering temperature, exchange couplings and magnons", "method": {"name": "r²SCAN+U+rVV10 (U = 2.4 eV on Ni and 1.7 eV on Mn) fit to collinear orders' energies, with a classical Monte Carlo", "program": "The DFT code and UppASD 6.0.2", "known_error": "On oxides and fluorides with a U it was mostly too low, and came within a quarter of the measured ordering temperature for 7 of 9 in our first test but only 1 of 11 in a second, where it gave 0.1 to 2 times the measured one, and it was far too high for a ferromagnetic iodide."}, "notes": ["The couplings are from the energies of collinear orders, with the relaxed crystal held. 9 runs were made, in cells of up to 40 atoms. The k-meshes have 16 to 25 points.", "The Curie–Weiss temperature is much rougher than an ordering temperature, and can have the wrong sign where couplings compete.", "A coupling's neighbours are the number of such pairs that an atom of its first site has, on average.", "With a U the couplings and magnons may still be too strong. Classical spins order too low, which can hide that in the temperature.", "An element's sites are numbered as they come in the structure.", "The remaining notes are on the crystal's structure and ground state.", "In our tests on five chlorides and bromides, the gap in r²SCAN with a U was up to 1.5 eV too narrow.", "r²SCAN+U+rVV10 can choose the wrong magnetic order, or give one to a crystal that really has none."], "caution": "Some of these results are doubtful; see the notes after them.", "structure": {"cell": {"a": 7.5, "c": 37.135}, "sites": [["Cs", "6c", 0, 0, 0.1249], ["Cs", "6c", 0, 0, 0.2913], ["Ni", "3a", 0, 0, 0], ["Ni", "3b", 0, 0, 0.5], ["Mn", "6c", 0, 0, 0.4136], ["Br", "18h", 0.1598, 0.8402, 0.4589], ["Br", "18h", 0.1623, 0.8377, 0.0402]], "relaxed_in": "r²SCAN+U+rVV10 (U = 2.4 eV on Ni and 1.7 eV on Mn)", "starting_structure": "a calculated one from the Alexandria database"}, "values": {"curie_temperature_K": 137, "mean_field_temperature_K": 276, "curie_weiss_temperature_K": -160, "model_keeps_the_order": true, "magnon_bandwidth_meV": 103, "spin_wave_stiffness_meV_Å2": 209, "exchange_stiffness_pJ_per_m": 0.83, "mean_spins_with_what_they_induce_μB": {"Ni1": 2.0, "Ni2": 2.0, "Mn": 5.0}, "chief_couplings": [{"pair": "Ni2–Mn", "distance_Å": 3.21, "neighbours": 2, "spins": "opposed", "J_meV": -4.1}, {"pair": "Ni1–Mn", "distance_Å": 5.26, "neighbours": 6, "spins": "opposed", "J_meV": -17.1}, {"pair": "Mn–Mn", "distance_Å": 7.37, "neighbours": 3, "spins": "parallel", "J_meV": -1.1}]}, "ground_state": {"method": "r²SCAN+U+rVV10", "program": "dft", "energy_above_hull_meV_per_atom": 19, "magnetic_order": "ferrimagnetic"}, "notes_on_the_results": {"notes": ["They are fitted to E = −Σ J e·e over pairs of unit vectors, so a positive J favours parallel spins. There are 4 couplings, out to 7.4 Å, which take in those of longer bonds. Of the couplings, 1 is too small to tell from none, and taken as none. The fit misses the energies by 0.19 meV per spin, where those energies span 56 meV per spin.", "All of one atom's couplings add up to: Ni1 +103, Ni2 +8.27, Mn +52.1 meV. In such a sum each counts as positive where it favours this order. In the model, parallel spins lie 56 meV per spin above this order, with the structure held.", "In the model this order is stable against every small turn, so no spiral, canting or other order lies lower.", "Near its ordering temperature its more weakly coupled spins have lost most of their order, which loosens the ties among the rest. So that temperature is from a second Monte Carlo, on a larger sample that is shaped for the stiffness left there. It is only an estimate, and may be the temperature at which the order spreads across one of that sample's layers. In a ferrimagnet the Curie–Weiss temperature describes only the susceptibility far above the transition, and says little about the transition itself.", "The magnons are from linear spin-wave theory without anisotropy. Their stiffness is the geometric mean of three principal values that run from 96 to 310 meV Å².", "With the same couplings, quantum spins that all had one S would have mean-field and Curie–Weiss temperatures (S + 1)/S times as large as these classical ones. But the model's moments differ in size, and if the real spins do too, no such factor holds."]}, "run_times": {"this_property": ["r²SCAN+U+rVV10 single point, 5 runs (20 atoms, 25 k-points, spin-polarised): 41 to 58 s each on 4 vCPUs (Intel Xeon), summing to 3.9 min.", "r²SCAN+U+rVV10 single point, 4 runs (40 atoms, 16 k-points, spin-polarised): 9 to 27 s each on 16 vCPUs, summing to 71 s.", "UppASD, classical Heisenberg Monte Carlo temperature scan with the model's ground state and spin waves (4 spins and 11 couplings per cell, supercells of some thousands of spins): 24 s on 16 vCPUs (AMD EPYC).", "UppASD, classical Heisenberg Monte Carlo temperature scan on a larger sample (a supercell of some tens of thousands of spins): 2.6 min on 16 vCPUs (AMD EPYC).", "Together these used 82 vCPU-minutes."]}}